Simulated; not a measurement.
{"formula": "BaZn2Si2O7", "space_group": "Cmcm", "property": "band gap under pressure", "method": {"name": "r²SCAN, from cells of slightly less and more volume with the shape and atoms relaxed, at 0 K", "program": "dft", "known_error": "In our tests of r²SCAN on nine mostly stiff crystals without moments, the gap's dE/d ln V was on average 1.0 eV from the measured one and its dE/dP 7 meV per GPa, though a soft crystal's error per GPa can be many times that."}, "notes": ["The remaining notes are on the crystal's structure and ground state.", "The gap in r²SCAN is typically 20 to 30% too narrow, by our tests."], "structure": {"cell": {"a": 12.962, "b": 7.843, "c": 6.621}, "sites": [["Ba", "4c", 0, 0.2331, 0.25], ["Zn", "8e", 0.2747, 0, 0], ["Si", "8g", 0.1188, 0.796, 0.25], ["O", "4c", 0, 0.8807, 0.25], ["O", "8g", 0.1928, 0.9662, 0.25], ["O", "16h", 0.1318, 0.3104, 0.5444]], "relaxed_in": "r²SCAN", "starting_structure": "a calculated one from the Materials Project"}, "values": {"gap_slope_with_pressure_meV_per_GPa": 24.7, "gap_slope_with_log_volume_eV": -2.23, "least_direct_gap_slope_with_log_volume_eV": -2.88, "hydrostatic_bulk_modulus_GPa": 90.2}, "ground_state": {"method": "r²SCAN", "program": "dft", "energy_above_hull_meV_per_atom": 0, "band_gap_eV": 4.02, "magnetic_order": "none"}, "notes_on_the_results": {"notes": ["With 2% less and more volume (steps of 0.02 in ln V), and the shape and atoms relaxed, the pressure changes by +1.81 and −1.80 GPa, which is a bulk modulus of 90.2 GPa. Each 1% of volume changes a by 0.08%, b by 0.81% and c by 0.11%.", "The r²SCAN gap changes by +42 meV when squeezed and by −47 meV when stretched, so dE/d ln V is −2.23 eV and dE/dP is 24.7 meV per GPa.", "The least direct gap changes by +55 meV when squeezed and by −61 meV when stretched, so its dE/d ln V is −2.88 eV and its dE/dP is 32.0 meV per GPa."]}, "run_times": {"this_property": ["r²SCAN relaxation in a fixed cell, 8 runs (24 atoms, 120 k-points): from 12 s to 21 s (both of those: 5 steps) on 16 vCPUs (AMD EPYC), summing to 2.1 min.", "r²SCAN single point with band energies, 3 runs (24 atoms, 36 k-points, bands at 40 k-points): 8 to 10 s each on 16 vCPUs (AMD EPYC), summing to 26 s.", "Together these used 41 vCPU-minutes."]}}